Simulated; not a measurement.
{"material": "amorphous As₁₉Se₄₇Te₃₄", "family": "infrared chalcogenide glasses", "design": {"base": "Se", "second": "As", "second_percent": 19, "third": "Te", "third_percent": 34, "fourth": null, "fourth_percent": 0}, "nominal_atomic_percent": {"As": 19.0, "Se": 47.0, "Te": 34.0}, "method": "A learned potential (a NEP) made 4 melts of about 100 atoms at 1400 K. The DFT code then cooled them on r²SCAN+rVV10's own forces, from 1200 to 300 K at 14 K/ps under 0.3 GPa, at Γ, with large-core PAW datasets, a cutoff of 300 eV, a smearing of 0.15 eV, steps of 10 fs and a loose convergence of the electrons. It then relaxed the atoms and the volume at 0 K, with its usual datasets. The load was chosen to bring six trial glasses near their measured densities when a learned potential cooled them. So fast a quench leaves more disorder than a real glass has, and the composition may really crystallise or unmix. The DFT code calculated the cells in r²SCAN+rVV10 at Γ, without spin. A cell counts as relaxed if no force is over 0.15 eV/Å. A learned potential proposes how the ions follow a strain or a field, and directions in which it slides are pinned. That can leave one cell's modulus a fifth too high. The moduli are Voigt's averages, an upper bound. Neighbours are counted within 0.4 Å of the sum of their covalent radii but not across four-membered rings, and their means are over the atoms. The mean bond length averages each kind of bond's median. The formation energy is from the elements' crystals, in the same build and at the same cutoff but on their own k-meshes, with no correction. The electrons' responses are plain r²SCAN's. ε∞ and the Born charges are by perturbation theory, on a shifted 2×2×2 mesh. The spectrum is the DFT code's, of independent electrons on a 2×2×2 mesh, with the empty bands raised by HSE06's shift. Tauc's line is fitted where α is 100,000 to 400,000 per cm. The index is at 1550 nm, from that spectrum alone. The index leaves out the defects' absorption, below the Tauc gap or under 0.25 eV in r²SCAN. From that cut up to the foot of the range of Tauc's fit, or to 0.2 eV above the cut if that is higher, ε₂ is capped by a curve of Tauc's form, (1 − cut/E)², which is scaled to meet the spectrum there, so that ε₂ falls to zero with no step. That shape is a choice. The index's standard error holds the cut and the cap still. A nearly gapless cell's index can be a fifth from the others'. In plain r²SCAN the mean gap of the cells is 0.90 eV at Γ, but 0.76 eV on the spectrum's mesh, so a gap at Γ can overstate a cell's band gap.", "check_against_measurements": "None of these values has been checked against measurements.", "density_g_per_cm3": {"mean": 4.812, "standard_error": 0.042, "cells": 4}, "youngs_modulus_gpa": null, "refractive_index": {"mean": 3.188, "standard_error": 0.099, "cells": 4}, "static_dielectric_constant": {"mean": 13.28, "standard_error": 0.324, "cells": 3}, "tauc_gap_ev": {"mean": 1.164, "standard_error": 0.075, "cells": 4}, "mean_coordination": {"mean": 2.24, "standard_error": 0.021, "cells": 4}, "mean_bond_length_angstrom": {"mean": 2.53, "standard_error": 0.006, "cells": 4}, "formation_energy_ev_per_atom": {"mean": 0.04, "standard_error": 0.004, "cells": 4}, "reuss_lower_bound_on_youngs_modulus_gpa": null, "neighbours": {"As": {"As": {"number": 0.211, "median_distance_angstrom": 2.478}, "Se": {"number": 2.342, "median_distance_angstrom": 2.422}, "Te": {"number": 0.447, "median_distance_angstrom": 2.65}}, "Se": {"As": {"number": 0.947, "median_distance_angstrom": 2.422}, "Se": {"number": 0.351, "median_distance_angstrom": 2.359}, "Te": {"number": 0.697, "median_distance_angstrom": 2.568}}, "Te": {"As": {"number": 0.25, "median_distance_angstrom": 2.65}, "Se": {"number": 0.963, "median_distance_angstrom": 2.568}, "Te": {"number": 0.941, "median_distance_angstrom": 2.785}}}, "spectrum": {"note": "Near and below the gap it includes the defect states that so fast a quench leaves. There one cell's transition can dominate, and so coarse a mesh can exaggerate it. Points that those lowest transitions dominate are left out.", "photon_energy_ev": [0.2, 1.2, 1.7, 2.2, 2.7, 3.2, 3.7, 4.2], "epsilon_2": [0.0, 0.994, 3.758, 7.71, 10.791, 11.552, 10.906, 9.581]}, "each_cells_hse06_gap_between_levels_at_gamma_ev": [0.632, 1.52, 1.383, 1.546], "hse06_shift_of_the_spectrum_ev": 0.419, "each_cells_refractive_index": [3.466, 3.068, 3.064, 3.135], "notes_on_the_results": {"why_null": "Values of youngs_modulus_gpa and reuss_lower_bound_on_youngs_modulus_gpa that aren't known to be sound are left out.", "remarks": ["Cell 1 gave no response to a field. Its gap in r²SCAN is under 0.25 eV, at Γ or on a 2×2×2 mesh, which is too narrow for a response to a field.", "HSE06's highest filled and lowest empty levels at Γ may be a defect's.", "HSE06's shift is how much further apart it puts the six levels on each side of the gap, on average, than r²SCAN does.", "Tauc's line is fitted to the cells' mean r²SCAN spectrum of independent electrons, raised by HSE06's shift, where α is 100,000 to 400,000 cm⁻¹.", "The cells that have a spectrum have a mean density of 4.812 g/cm³.", "The index depends on the place and the shape of its cut. With a linear ramp from 0.2 eV below the cut to 0.2 eV above it, in place of the cap, it would be 3.210."]}, "run_times": ["melt and quench on a learned NEP in LAMMPS, and an anneal on PET-MAD-S 1.6, of which only 4 hot melts are used here, 6 runs (97 to 103 atoms): 700 to 792 s each on 4 vCPUs (AMD EPYC).", "r²SCAN+rVV10 dynamics in the DFT code, for one of a quench's four stages, 16 runs (97 to 103 atoms): 161 to 307 s each on one H100.", "r²SCAN+rVV10 relaxation, 4 runs (97 to 103 atoms): 186 to 811 s each on 8 vCPUs (AMD EPYC, Intel Xeon).", "r²SCAN optical spectrum and HSE06 levels in the DFT code, 4 runs (97 to 103 atoms): 152 to 358 s each on 16 vCPUs (AMD EPYC, Intel Xeon).", "r²SCAN+rVV10 elastic constants in the DFT code, with the ions' moves proposed by the learned potential PET-MAD-S 1.6, 4 runs (97 to 103 atoms): 213 to 479 s each on 16 vCPUs (AMD EPYC, Intel Xeon).", "r²SCAN response to a field in the DFT code, 3 runs (97 to 103 atoms): 25 to 26 s each on one H100.", "r²SCAN+rVV10 force constants in the DFT code, along moves proposed by the learned potential PET-MAD-S 1.6, 3 runs (97 to 103 atoms): 143 to 183 s each on 16 vCPUs (AMD EPYC, Intel Xeon)."]}